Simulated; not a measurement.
{"formula": "NbRhPd2", "space_group": "P4/mmm", "property": "plasma frequency and Fermi velocity", "method": {"name": "r²SCAN", "program": "The DFT code and BoltzTraP2 26.3.1", "known_error": "In our tests on 28 metals, its plasma frequencies missed the measured ones by 13% in the median and were mostly too high, most of all in the magnets Fe and FeSn, at 1.7 and 2.6 times the measured."}, "notes": ["BoltzTraP2 interpolated the bands from 765 irreducible k-points. The sums over the Fermi surface are at 300 K, without spin–orbit coupling. The plasma frequency is Drude's, unscreened. All electrons are taken to have one mean free path λ, which isn't calculated. Correlations that make electrons heavier are left out."], "structure": {"cell": {"a": 3.843, "c": 4.061}, "sites": [["Nb", "1a", 0, 0, 0], ["Rh", "1c", 0.5, 0.5, 0], ["Pd", "2e", 0, 0.5, 0.5]], "relaxed_in": "r²SCAN", "starting_structure": "a calculated one from the Alexandria database"}, "values": {"plasma_frequency_eV": 3.37, "rms_fermi_velocity_1e5_m_per_s": 4.86, "resistivity_times_mean_free_path_1e-16_ohm_m2": 26.0, "lowest_plasma_frequency_eV": 3.34, "highest_plasma_frequency_eV": 3.41, "resistivity_times_mean_free_path_along_best_axis_1e-16_ohm_m2": 24.0, "resistivity_times_mean_free_path_along_worst_axis_1e-16_ohm_m2": 31.1}, "ground_state": {"method": "r²SCAN", "program": "dft", "energy_above_hull_meV_per_atom": 44, "magnetic_order": "none"}, "notes_on_the_results": {"notes": ["The plasma frequency is 3.34 eV in the ab plane and 3.41 along c, with a root mean square of 3.37. On their own k-mesh, these sums have 0.27 states per eV and atom at the Fermi level.", "The resistivity times λ is 24.0 × 10⁻¹⁶ Ω m² in the ab plane and 31.1 along c, with a harmonic mean of 26.0."]}, "run_times": {"this_property": ["r²SCAN single point with band energies, 5 runs (4 atoms, 686 k-points): from 9 s (bands at 128 k-points) to 17 s (bands at 765 k-points) on 4 vCPUs (AMD EPYC), summing to 63 s.", "BoltzTraP2, band interpolation and Boltzmann transport, 3 runs (4 atoms, 6 bands): from 10 s (294 irreducible k-points) to 18 s (765 irreducible k-points) on 4 vCPUs (AMD EPYC), summing to 39 s.", "Together these used 6.8 vCPU-minutes."]}}